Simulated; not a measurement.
{"formula": "VWP2", "space_group": "P-3m1", "property": "orbital make-up of the electronic states", "method": {"name": "r²SCAN, with Löwdin's projections of the states", "program": "our DFT code", "known_error": "In our tests on 61 crystals, our DFT code and VASP agreed within 0.05 eV on a centre and 1 point on a share nine times in ten, but another choice of orbitals often changes a share by 10 to 60% of itself, and typically moves a centre by 0.1 eV, or by 0.3 for an early metal's d and 0.7 for a metal's p."}, "notes": ["Our DFT code projects the states on free atoms' orbitals, made orthogonal by Löwdin's method, and our own script averages over energy, so counts and shares are approximate.", "A shell's centre is the mean energy of the middle 80% of its filled states, over all its element's atoms, and its marks are the means around their 10% and 90% points. Its count includes its share of the bonds, so a formally empty shell has one too.", "Energies are from the Fermi level, and states are counted down to −17 eV. A shell may have gaps between its marks, so its centre is a mean and needn't be a level. Weight in a distant band can pull a mark far out, and the centre too.", "Densities of states are of both spins, and are converged to about 5%, except beside narrow peaks and in dips. Those at the Fermi level are averaged over about 0.1 eV, so beside a steep edge they take in its tail.", "The rest of the states lies in shells that aren't named, such as most elements' outer s, or in no orbital, as between the atoms. Most metals' empty p shells aren't projected on, so their neighbours' counts and shares take in part of that weight.", "These states are calculated without spin–orbit coupling, which would split W 5d."], "structure": {"cell": {"a": 3.175, "c": 6.326}, "sites": [["V", "1a", 0, 0, 0], ["W", "1b", 0, 0, 0.5], ["P", "2d", "1/3", "2/3", 0.2406]], "relaxed_in": "r²SCAN", "starting_structure": "a calculated one from the Alexandria database"}, "values": {"filled_shells": {"V 3d": {"electrons_per_atom": 4.2, "centre_eV": -2.42, "lower_mark_eV": -6.4, "upper_mark_eV": -0.5}, "W 5d": {"electrons_per_atom": 5.2, "centre_eV": -3.61, "lower_mark_eV": -8.5, "upper_mark_eV": -0.8}, "P 3p": {"electrons_per_atom": 3.5, "centre_eV": -4.86, "lower_mark_eV": -7.2, "upper_mark_eV": -2.4}}, "states_at_the_fermi_level_per_eV_per_atom": 0.47, "mean_states_per_eV_per_atom_in_ranges_from_the_fermi_level": {"−1.5 to 0 eV": 0.58, "−0.3 to 0 eV": 0.39, "0 to 0.3 eV": 0.43, "0 to 1.5 eV": 0.55}, "shares_at_the_fermi_level_percent": {"V 3d": 58, "W 5d": 30, "P 3p": 6, "the rest": 5}, "states_at_the_fermi_level_per_eV_per_atom_of_its_element": {"V 3d": 1.09, "W 5d": 0.57, "P 3p": 0.06}}, "ground_state": {"method": "r²SCAN", "program": "our DFT code", "energy_above_hull_meV_per_atom": 41, "magnetic_order": "none"}, "notes_on_the_results": {"notes": ["Within 1.5 eV of the Fermi level the density of states, per eV and atom and averaged over about 0.1 eV, is highest (1.03) at +1.45 eV. Within 1.5 eV of the Fermi level it is lowest (0.34) at −0.25 eV.", "The remaining notes are on the crystal's structure and ground state.", "The crystal lies 41 meV per atom above another structure of this formula, one from our own calculations in space group P6_3/mmc."]}, "run_times": {"this_property": ["Our DFT code, r²SCAN single point with density of states (4 atoms, 1,014 k-points, 6,336-point k-mesh for the density of states): 16 s on 4 vCPUs (AMD EPYC)."]}}